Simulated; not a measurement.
{"formula": "Ba3Sr3NbO8", "space_group": "R-3m", "property": "magnetic ground state among collinear orders", "method": {"name": "r²SCAN", "program": "dft", "known_error": "On oxides and halides that come out as metals without a U in our tests, it told rightly whether a magnet has a net moment or is an antiferromagnet in 25 of 44, and gave moments to 32 of 38 that have no magnetic order. Its competing phases and elements may have used any of our builds. Put on one zero, their energies agreed within 0.13 meV per atom in nine of ten, but about one magnetic run in fifty ended in another state."}, "notes": ["The polarisation is averaged over about 0.1 eV.", "Without a U, r²SCAN can turn an insulating oxide or halide with moments into a metal.", "r²SCAN can give a metal moments that are too large, or that the real one lacks, and can choose the wrong order."], "caution": "Some of these results are doubtful; see the notes after them.", "structure": {"cell": {"a": 7.274, "c": 18.722}, "sites": [["Ba", "9d", 0.5, 0, 0.5], ["Sr", "9e", 0.5, 0, 0], ["Nb", "3a", 0, 0, 0], ["O", "6c", 0, 0, 0.2573], ["O", "18h", 0.1322, 0.8678, 0.0612]], "relaxed_in": "r²SCAN", "starting_structure": "a calculated one from the Alexandria database"}, "values": {"magnetic_order": "ferromagnetic", "kind_of_order_is_decided_in_this_method": false, "net_moment_μB_per_formula_unit": 0.81, "magnetisation_T": 0.033, "spin_polarisation_at_fermi_level_percent": 43, "list_of_orders": [{"order": "parallel spins", "energy_meV_per_magnetic_atom": 0}, {"order": "no moments", "energy_meV_per_magnetic_atom": 45}]}, "ground_state": {"method": "r²SCAN", "program": "dft", "energy_above_hull_meV_per_atom": 90}, "notes_on_the_results": {"notes": ["By their coarse meshes of k-points, the list's energies can be several meV off.", "The magnetic order is undecided, since no order with opposed spins was tried. The values are for parallel spins. The moment lies between the atoms.", "This is the lowest state found from two collinear starts. The list's distances and energies, per Nb, are from rougher runs with fewer k-points, on the structure relaxed from parallel spins. With the two compared states relaxed and with the full k-points, the best other state lies 38 meV per Nb higher. Most of the moment lies outside the spheres of the atoms that count as magnetic, so these energies aren't couplings between those atoms' spins.", "The ground state's Fermi level lies about 1.0 eV above a gap of about 2.8 eV, with 1 electron between them for every 15 atoms. It isn't a half-metal: the minority spin has a gap of 3.52 eV, but the Fermi level lies 0.26 eV above it."]}}